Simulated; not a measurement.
{"formula": "Sr2CuGaO3S", "space_group": "P4/nmm", "property": "surface energy and band edges", "of": {"face": "(1 0 1)", "termination": "O, with Ga at 0.09 Å beneath it as cut"}, "method": {"name": "r²SCAN on a slab, with HSE06 for the band edges that are marked so", "program": "dft", "known_error": "In our tests on ten faces, ionisation energies were on average 0.4 eV off in HSE06 and 0.8 in r²SCAN, and up to 1.1 and 1.7 too low (MgO), and seven faces' affinities 0.3 and 0.4 eV off on average, and up to 0.9 and 1.2; the surface energy is untested."}, "notes": ["The band edges are the crystal's own, and leave out the face's states in the gap.", "The cut breaks 12.8 Sr–O (2.53 to 2.76 Å), 6.4 Sr–S (3.11 Å), 3.2 Cu–S (2.39 Å) and 3.2 Ga–O (1.96 Å) bonds per nm², besides 3.2 Cu–Cu (2.73 Å) contacts, for the two new faces together.", "The slab is bare and stoichiometric. A learned potential (PET-OMat) chose its cut and starting positions, from which r²SCAN relaxed it, with its middle held. A reconstruction may have been missed.", "The remaining notes are on the crystal's structure and ground state.", "r²SCAN puts Cu's and Ag's filled d levels too high, so such a compound's gap is typically 0.8 to 1.5 eV too narrow, and can close."], "caution": "Some of these results are doubtful; see the notes after them.", "values": {"surface_energy_J_per_m2": 0.93, "ionisation_energy_eV": 3.94, "electron_affinity_eV": 2.75, "ionisation_energy_hse06_eV": 4.49, "electron_affinity_hse06_eV": 2.42, "gap_at_face_eV": 0.13, "filled_surface_states_above_valence_top_eV": 0.43, "empty_surface_states_below_conduction_bottom_eV": 0.63, "tensile_surface_stress_averaged_over_directions_N_per_m": 1.2, "outer_atoms_move_out_from_slab_middle_A": {"O": 0.04}}, "structure": {"origin_choice": 2, "cell": {"a": 3.858, "c": 15.749}, "sites": [["Sr", "2c", 0.25, 0.25, 0.1843], ["Sr", "2c", 0.25, 0.25, 0.4133], ["Cu", "2a", 0.75, 0.25, 0], ["Ga", "2c", 0.25, 0.25, 0.6884], ["O", "2c", 0.25, 0.25, 0.5693], ["O", "4f", 0.75, 0.25, 0.2884], ["S", "2c", 0.25, 0.25, 0.9099]], "relaxed_in": "r²SCAN", "starting_structure": "a calculated one from the Materials Project", "slab": {"atoms": 80, "thickness_A": 18.7, "surface_cell": {"a": 3.86, "b": 16.22, "gamma": 90.0}}}, "ground_state": {"method": "r²SCAN", "program": "dft", "energy_above_hull_meV_per_atom": 15, "magnetic_order": "none"}, "notes_on_the_results": {"notes": ["HSE06 was run on a mesh that is coarse for a slab with no gap, so its band edges are less sure."]}, "run_times": {"this_property": ["The learned potential PET-OMat, first guess at the structure, which DFT may not use (16 atoms): 9 s on 4 vCPUs (AMD EPYC).", "The learned potential PET-OMat, screening and relaxations of candidate slabs, 3 runs (at most 128 atoms): from 60 s (1 face) to 6.0 min (15 faces) on 16 vCPUs, summing to 8.6 min.", "r²SCAN relaxation in a fixed cell (16 atoms, 25 k-points, cell with vacuum, 4 steps): 19 s on 4 vCPUs (Intel Xeon).", "r²SCAN relaxation in a fixed cell, 5 runs (cell with vacuum): from 24 s (32 atoms, 25 k-points, 2 steps) to 1.9 min (80 atoms, 12 k-points, 7 steps) on 16 vCPUs (Intel Xeon), summing to 5.4 min.", "r²SCAN single point, 7 runs: from 15 s (16 atoms, 72 k-points) to 62 s (48 atoms, 5 k-points, cell with vacuum) on 4 vCPUs (Intel Xeon), summing to 3.7 min.", "r²SCAN single point, 5 runs (cell with vacuum): from 19 s (48 atoms, 10 k-points) to 83 s (80 atoms, 16 k-points) on 16 vCPUs (Intel Xeon), summing to 4.1 min.", "r²SCAN single point with band energies, 3 runs (cell with vacuum): from 46 s (32 atoms, 36 k-points, bands at 23 k-points) to 2.9 min (80 atoms, 16 k-points, bands at 21 k-points) on 16 vCPUs (Intel Xeon), summing to 6.2 min.", "r²SCAN single point with band energies, 2 runs (16 atoms, bands at 1 k-point): 12 s (36 k-points) and 16 s (98 k-points) on 4 vCPUs (Intel Xeon).", "HSE06 single point, 4 runs: from 18 s (16 atoms, 16 k-points, cell with vacuum) to 3.4 min (48 atoms, 10 k-points, cell with vacuum) on 16 vCPUs, summing to 6.8 min.", "Together these used 8.6 vCPU-hours.", "These runs were for 3 cuts of its faces together."]}}